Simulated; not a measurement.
{"formula": "V4ZnC2Sb", "space_group": "P-6m2", "property": "orbital make-up of the electronic states", "method": {"name": "r²SCAN, with Löwdin's projections of the states", "program": "our DFT code", "known_error": "In our tests on 61 crystals, our DFT code and VASP agreed within 0.05 eV on a centre and 1 point on a share nine times in ten, but another choice of orbitals often changes a share by 10 to 60% of itself, and typically moves a centre by 0.1 eV, or by 0.3 for an early metal's d and 0.7 for a metal's p."}, "notes": ["Our DFT code projects the states on free atoms' orbitals, made orthogonal by Löwdin's method, and our own script averages over energy, so counts and shares are approximate.", "A shell's centre is the mean energy of the middle 80% of its filled states, over all its element's atoms, and its marks are the means around their 10% and 90% points. Its count includes its share of the bonds, so a formally empty shell has one too.", "In our tests against measurement (in arXiv:1505.05245 and arXiv:2007.11150), r²SCAN put the d states of Zn and Cd 1.6 to 3.2 eV too high.", "Energies are from the Fermi level, and states are counted down to −17 eV. A shell may have gaps between its marks, so its centre is a mean and needn't be a level. Weight in a distant band can pull a mark far out, and the centre too.", "Densities of states are of both spins, and are converged to about 5%, except beside narrow peaks and in dips. Those at the Fermi level are averaged over about 0.1 eV, so beside a steep edge they take in its tail.", "The rest of the states lies in shells that aren't named, such as most elements' outer s, or in no orbital, as between the atoms. Most metals' empty p shells aren't projected on, so their neighbours' counts and shares take in part of that weight.", "These states are calculated without spin–orbit coupling, which would split Sb 5p.", "The remaining notes are on the crystal's structure and ground state.", "r²SCAN can give a metal moments that are too large, or that the real one lacks, and can choose the wrong order."], "values": {"filled_shells": {"V 3d": {"electrons_per_atom": 4.0, "centre_eV": -2.46, "lower_mark_eV": -6.3, "upper_mark_eV": -0.4}, "Zn 3d": {"electrons_per_atom": 10.0, "centre_eV": -6.95, "lower_mark_eV": -7.2, "upper_mark_eV": -6.7}, "C 2p": {"electrons_per_atom": 3.4, "centre_eV": -4.46, "lower_mark_eV": -6.0, "upper_mark_eV": -3.3}, "Sb 5s": {"electrons_per_atom": 1.6, "centre_eV": -10.45, "lower_mark_eV": -13.8, "upper_mark_eV": -4.8}, "Sb 5p": {"electrons_per_atom": 3.5, "centre_eV": null, "lower_mark_eV": null, "upper_mark_eV": -1.5}}, "states_at_the_fermi_level_per_eV_per_atom": 0.47, "mean_states_per_eV_per_atom_in_ranges_from_the_fermi_level": {"−1.5 to 0 eV": 0.67, "−0.3 to 0 eV": 0.52, "0 to 0.3 eV": 0.57, "0 to 1.5 eV": 0.91}, "shares_at_the_fermi_level_percent": {"V 3d": 83, "Sb 5p": 9, "C 2p": 2, "Sb 5s": 1, "the rest": 5}, "states_at_the_fermi_level_per_eV_per_atom_of_its_element": {"V 3d": 0.78, "Zn 3d": 0.015, "C 2p": 0.042, "Sb 5s": 0.023, "Sb 5p": 0.34}}, "structure": {"cell": {"a": 3.045, "c": 12.72}, "sites": [["V", "2g", 0, 0, 0.3291], ["V", "2h", "1/3", "2/3", 0.166], ["Zn", "1a", 0, 0, 0], ["C", "2i", "2/3", "1/3", 0.2452], ["Sb", "1d", "1/3", "2/3", 0.5]], "relaxed_in": "r²SCAN", "starting_structure": "a calculated one from the Open Quantum Materials Database"}, "ground_state": {"method": "r²SCAN", "program": "our DFT code", "energy_above_hull_meV_per_atom": 123, "magnetic_order": "antiferromagnetic"}, "notes_on_the_results": {"notes": ["Part of Sb 5p lies far down, among the s bands, which pull its lower mark down to −9.6 eV, and can pull its centre too, which comes out at −4.72 eV, so neither is given as a value.", "Within 1.5 eV of the Fermi level the density of states, per eV and atom and averaged over about 0.1 eV, is highest (1.41) at +1.35 eV. Within 1.5 eV of the Fermi level it is lowest (0.45) at −0.05 eV."]}, "run_times": {"this_property": ["Our DFT code, r²SCAN single point with density of states (16 atoms, 12×12×12 k-mesh, 22×22×22 k-mesh for the density of states, spin-polarised): 14 min on 16 vCPUs (Intel Xeon)."]}}